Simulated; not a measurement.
{"formula": "RhIr2InB", "space_group": "P4/mmm", "property": "orbital make-up of the electronic states", "method": {"name": "r²SCAN, with Löwdin's projections of the states", "program": "our DFT code", "known_error": "In our tests on 61 crystals, our DFT code and VASP agreed within 0.05 eV on a centre and 1 point on a share nine times in ten, but another choice of orbitals often changes a share by 10 to 60% of itself, and typically moves a centre by 0.1 eV, or by 0.3 for an early metal's d and 0.7 for a metal's p."}, "notes": ["Our DFT code projects the states on free atoms' orbitals, made orthogonal by Löwdin's method, and our own script averages over energy, so counts and shares are approximate.", "A shell's centre is the mean energy of the middle 80% of its filled states, over all its element's atoms, and its marks are the means around their 10% and 90% points. Its count includes its share of the bonds, so a formally empty shell has one too.", "Energies are from the Fermi level, and states are counted down to −12 eV, or −17 for In 5s, In 5p and B 2p. A shell may have gaps between its marks, so its centre is a mean and needn't be a level. Weight in a distant band can pull a mark far out, and the centre too.", "Densities of states are of both spins, and are converged to about 5%, except beside narrow peaks and in dips. Those at the Fermi level are averaged over about 0.1 eV, so beside a steep edge they take in its tail.", "The rest of the states lies in shells that aren't named, such as most elements' outer s, or in no orbital, as between the atoms. Most metals' empty p shells aren't projected on, so their neighbours' counts and shares take in part of that weight.", "These states are calculated without spin–orbit coupling, which would split In 5p and Ir 5d."], "values": {"filled_shells": {"Rh 4d": {"electrons_per_atom": 8.3, "centre_eV": -2.89, "lower_mark_eV": -6.0, "upper_mark_eV": -0.9}, "Ir 5d": {"electrons_per_atom": 8.0, "centre_eV": -3.18, "lower_mark_eV": -6.4, "upper_mark_eV": -0.9}, "In 5s": {"electrons_per_atom": 1.1, "centre_eV": -6.92, "lower_mark_eV": -8.2, "upper_mark_eV": -2.9}, "In 5p": {"electrons_per_atom": 2.0, "centre_eV": -4.2, "lower_mark_eV": -7.4, "upper_mark_eV": -2.1}, "B 2p": {"electrons_per_atom": 2.5, "centre_eV": -5.6, "lower_mark_eV": -8.0, "upper_mark_eV": -2.2}}, "states_at_the_fermi_level_per_eV_per_atom": 0.52, "mean_states_per_eV_per_atom_in_ranges_from_the_fermi_level": {"−1.5 to 0 eV": 0.8, "−0.3 to 0 eV": 0.46, "0 to 0.3 eV": 0.53, "0 to 1.5 eV": 0.38}, "shares_at_the_fermi_level_percent": {"Ir 5d": 61, "Rh 4d": 37, "B 2p": 1, "In 5p": 1, "the rest": 1}, "states_at_the_fermi_level_per_eV_per_atom_of_its_element": {"Rh 4d": 0.95, "Ir 5d": 0.79, "In 5s": 0.001, "In 5p": 0.014, "B 2p": 0.019}}, "structure": {"cell": {"a": 4.124, "c": 4.139}, "sites": [["Rh", "1a", 0, 0, 0], ["Ir", "2e", 0, 0.5, 0.5], ["In", "1c", 0.5, 0.5, 0], ["B", "1b", 0, 0, 0.5]], "relaxed_in": "r²SCAN", "starting_structure": "a calculated one from the Alexandria database"}, "ground_state": {"method": "r²SCAN", "program": "our DFT code", "energy_above_hull_meV_per_atom": 78, "magnetic_order": "none"}, "notes_on_the_results": {"notes": ["Within 1.5 eV of the Fermi level the density of states, per eV and atom and averaged over about 0.1 eV, is highest (1.32) at −1.15 eV. It stays above half of that from −2.73 to −0.73 eV, which reaches beyond those 1.5 eV. Within 1.5 eV of the Fermi level it is lowest (0.12) at +0.55 eV."]}, "run_times": {"this_property": ["Our DFT code, r²SCAN single point with density of states (5 atoms, 9×9×9 k-mesh, 16×16×16 k-mesh for the density of states): 48 s on 4 vCPUs (Intel Xeon)."]}}